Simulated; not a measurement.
{"formula": "VIrGa", "space_group": "Cmcm", "property": "electric field gradients and quadrupole couplings", "method": {"name": "r²SCAN", "program": "dft", "known_error": "These runs use the DFT code's usual PAW data, as the ground state did."}, "notes": ["The gradients are for atoms at rest. Vzz is the tensor's principal value of largest size. A coupling is the size of eQVzz/h, for the isotope's tabulated quadrupole moment Q (Stone, IAEA, INDC(NDS)-0833, 2021).", "Spin–orbit coupling is left out, which can move the gradients at and beside Ir. In our tests it moved some heavy elements' by next to nothing, and Bi's in Bi₂Se₃ by over half.", "The gradients are those of the magnetic state, whose order, uneven filling of the orbitals or slight distortion can give a site a gradient or an asymmetry that the structure's symmetry forbids. Where it makes a site's atoms differ, the largest is given. An NQR line leaves out the hyperfine field of that order, which would split it."], "caution": "Some of these results are doubtful; see the notes after them.", "structure": {"cell": {"a": 4.201, "b": 9.448, "c": 4.174}, "sites": [["V", "4c", 0, 0.0735, 0.25], ["Ir", "4c", 0, 0.4055, 0.25], ["Ga", "4c", 0, 0.7518, 0.25]], "relaxed_in": "r²SCAN", "starting_structure": "a calculated one from the Alexandria database"}, "values": {"sites": {"V": {"Vzz_1e21_V_per_m2": -2.61, "asymmetry": 0.06, "isotope": "51V", "quadrupole_coupling_size_MHz": 3.28, "highest_NQR_line_MHz": 0.703}, "Ir": {"Vzz_1e21_V_per_m2": -5.06, "asymmetry": 0.49, "Vzz_axis": "along c", "isotope": "191Ir", "quadrupole_coupling_size_MHz": 99.9, "highest_NQR_line_MHz": 51.9}, "Ga": {"Vzz_1e21_V_per_m2": 2.09, "asymmetry": 0.97, "isotope": "69Ga", "quadrupole_coupling_size_MHz": 8.64, "highest_NQR_line_MHz": 4.96}}}, "ground_state": {"method": "r²SCAN", "program": "dft", "energy_above_hull_meV_per_atom": 35, "magnetic_order": "antiferromagnetic"}, "notes_on_the_results": {"notes": ["By Löwdin's projections in the DFT code, Ir's d orbitals hold 8.04 electrons, and dxy + dx²−y² − (dxz + dyz)/2 − dz² is 0.00, with z along the axis of Vzz. These counts move charge from anions to cations, so they compare only between sites with like neighbours, and to about 0.03 electron. A positive imbalance makes Vzz more positive, but uneven p orbitals, which aren't counted, often outweigh it.", "The gradient at Ir is less sure than the known error says.", "At V and Ga, a coarser mesh of k-points may change the gradient by up to a quarter, or by 0.04 × 10²¹ V/m² where it is small.", "Where the asymmetry is near 1, Vzz's sign and axis say little.", "The remaining notes are on the crystal's structure and ground state.", "Only some starts reach its moments, and DFT often gives such a metal moments that the real one lacks, so this one's may not be real."]}, "run_times": {"this_property": ["r²SCAN single point with electric field gradients (12 atoms, 1,100 k-points, spin-polarised): 75 s on 16 vCPUs (Intel Xeon).", "r²SCAN single point with electric field gradients on a coarser k-mesh as a check (12 atoms, 576 k-points, spin-polarised): 3.0 min on 4 vCPUs (Intel Xeon).", "r²SCAN single point (12 atoms, 576 k-points, spin-polarised): 31 s on 16 vCPUs (AMD EPYC).", "Together these used 40 vCPU-minutes."]}}